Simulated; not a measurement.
{"formula": "Ba3Sc2O5Te", "space_group": "P4/mmm", "property": "Bader charges", "method": {"name": "r²SCAN, with Bader's analysis of the density", "program": "our DFT code", "known_error": "In our tests on over 100 crystals, our DFT code's and VASP's mean charges of an element differed by 0.01 e in the median, and by about 0.3 e at most, in perchlorates, where our DFT code's match a calculation with all the electrons."}, "notes": ["Sites are numbered by element in the order of the structure's list, and are given only where an element's atoms differ by 0.05 e or more.", "A Bader charge is not an oxidation state: in a salt it's usually smaller, and in an alloy it also counts how the atoms share the space.", "Our own script averages the atoms' charges, and gives any maximum of the density on a bond between two like atoms of a non-metal or metalloid to those atoms.", "The values leave out spin–orbit coupling.", "The remaining notes are on the crystal's structure and ground state.", "The gap in r²SCAN is typically 20 to 30% too narrow, by our tests.", "With spin–orbit coupling a gap in r²SCAN is usually too narrow, so it needn't be nearer the real one than the gap without."], "structure": {"cell": {"a": 4.211, "c": 11.828}, "sites": [["Ba", "1a", 0, 0, 0], ["Ba", "2g", 0, 0, 0.3321], ["Sc", "2h", 0.5, 0.5, 0.1663], ["O", "1c", 0.5, 0.5, 0], ["O", "4i", 0, 0.5, 0.1886], ["Te", "1d", 0.5, 0.5, 0.5]], "relaxed_in": "r²SCAN", "starting_structure": "a calculated one, made by putting other elements into a structure from the Materials Project or the Crystallography Open Database and relaxing it with the learned potential PET-OMat"}, "values": {"mean_charges_e": {"Ba": 1.48, "Sc": 2.03, "O": -1.42, "Te": -1.38}, "charges_of_unlike_sites_e": {"Ba1": 1.57, "Ba2": 1.44, "O1": -1.37, "O2": -1.44}, "mean_basin_volumes_Å3": {"Ba": 24.1, "Sc": 9.2, "O": 14.8, "Te": 44.9}}, "ground_state": {"method": "r²SCAN", "program": "our DFT code", "energy_above_hull_meV_per_atom": 0, "magnetic_order": "none"}, "run_times": {"this_property": ["Our DFT code, r²SCAN single point with Bader charges (11 atoms, 196 k-points): 13 s on 4 vCPUs (AMD EPYC)."]}}